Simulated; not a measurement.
{"formula": "C17H19IN2O", "space_group": "P-1", "property": "effective masses", "method": {"name": "r²SCAN+rVV10 without spin–orbit coupling or phonons, as the bare bands' conductivity masses, averaged over each edge's carriers at 300 K", "program": "The DFT code and BoltzTraP2 26.3.1"}, "notes": ["A carrier's mass is the harmonic mean over directions.", "The distance to the next band is the least at one k-point, among the states within 0.1 eV of the edge.", "A density-of-states mass gives the effective density of states at 300 K, and can lie under the conductivity mass where a band isn't parabolic.", "Values are capped at 50 mₑ. A heavier mass is only rough, and the interpolation's noise can make it far too light.", "Coordinates of k are in the reciprocal axes of the conventional cell.", "The remaining notes are on the crystal's structure and ground state.", "In a crystal of molecules, the gap in r²SCAN+rVV10 was typically 35 to 45% narrower than by G₀W₀ in our tests."], "caution": "Some of these results are doubtful; see the notes after them.", "structure": {"cell": {"a": 9.411, "b": 9.546, "c": 10.085, "alpha": 70.12, "beta": 68.41, "gamma": 67.83}, "sites": [["C", "2i", 0.0406, 0.3214, 0.4271], ["C", "2i", 0.0454, 0.1232, 0.2718], ["C", "2i", 0.059, 0.0087, 0.209], ["C", "2i", 0.075, 0.7098, 0.1378], ["C", "2i", 0.0701, 0.1638, 0.8247], ["C", "2i", 0.0701, 0.0476, 0.7577], ["C", "2i", 0.0832, 0.6275, 0.0419], ["C", "2i", 0.0956, 0.8153, 0.6263], ["C", "2i", 0.1999, 0.6549, 0.2041], ["C", "2i", 0.2107, -0.0108, 0.6553], ["C", "2i", 0.2056, 0.4956, 0.0156], ["C", "2i", 0.222, 0.8797, 0.5886], ["C", "2i", 0.2285, 0.5526, 0.5872], ["C", "2i", 0.3211, 0.5199, 0.1827], ["C", "2i", 0.3248, 0.4334, 0.0912], ["C", "2i", 0.4489, 0.7729, 0.8375], ["C", "2i", 0.4451, 0.2163, 0.9737], ["H", "2i", 0.0178, 0.3779, 0.5135], ["H", "2i", -0.0097, 0.671, 0.9869], ["H", "2i", 0.0855, 0.3956, 0.3213], ["H", "2i", 0.1312, 0.2103, 0.4443], ["H", "2i", 0.1451, 0.1697, 0.239], ["H", "2i", 0.1685, 0.9687, 0.1276], ["H", "2i", 0.1984, 0.7147, 0.2791], ["H", "2i", 0.1809, 0.4744, 0.6895], ["H", "2i", 0.2081, 0.4371, 0.9394], ["H", "2i", 0.2633, 0.4971, 0.4969], ["H", "2i", 0.309, 0.037, 0.6248], ["H", "2i", 0.3344, 0.5671, 0.5944], ["H", "2i", 0.3368, 0.1837, -0.0018], ["H", "2i", 0.3789, 0.8885, 0.8552], ["H", "2i", 0.3676, 0.7027, 0.8694], ["H", "2i", 0.4129, 0.4787, 0.2387], ["H", "2i", 0.4541, 0.8882, 0.025], ["H", "2i", 0.4643, 0.2904, 0.8625], ["H", "2i", 0.4909, 0.2158, 0.2799], ["O", "2i", 0.1963, 0.1557, 0.8437], ["N", "2i", 0.1073, 0.7022, 0.562], ["N", "2i", 0.4352, 0.2945, 0.0786], ["I", "2i", 0.4275, 0.833, 0.4122]], "relaxed_in": "r²SCAN+rVV10", "starting_structure": "a measured one from the Crystallography Open Database"}, "values": {"electron_mass_mₑ": 2.7, "electron_masses_by_direction_mₑ": {"at 22° from [1−1−1]": 1.4, "at 16° from [11−1]": 3.2, "at 13° from [1−11]": 16}, "electron_density_of_states_mass_mₑ": 3.3, "effective_density_of_conduction_states_at_300_K_per_cm3": 1.5e+20, "conduction_bottom_at": "zone-boundary point k = (0, 0, 0.5)", "distance_to_the_next_conduction_band_eV": 0.15, "hole_mass_mₑ": 22, "hole_masses_by_direction_mₑ": {"at 10° from b": 11, "at 10° from [10−1]": 35, "at 21° from [101]": "over 50"}, "hole_density_of_states_mass_mₑ": 13, "effective_density_of_valence_states_at_300_K_per_cm3": 1.1e+21, "valence_top_at": "zone-boundary point k = (0, 0.5, 0)", "distance_to_the_next_valence_band_eV": 0.01}, "ground_state": {"method": "r²SCAN+rVV10", "program": "dft", "energy_above_hull_meV_per_atom": 206, "magnetic_order": "none"}, "notes_on_the_results": {"notes": ["Holes, whose edge lies at the zone-boundary point k = (0, 0.5, 0): 10.8 mₑ at 10° from b, 35.3 at 10° from [10−1] and 55 at 21° from [101], with a harmonic mean of 21.5. Their density-of-states mass, with all bands and valleys, is 12.7 mₑ. At the edge's own wavevector, the next band lies 0.05 eV lower. Among the states within 0.1 eV of the edge, that vertical distance falls to about 0.01 eV.", "HSE06 puts the valence top near k = (0.24, 0.32, 0.28), so the holes' masses may differ from these."], "on_the_method": {"known_error": "We have no test on crystals of molecules or on bands as narrow as its holes', whose masses depend strongly on the functional, and whose real carriers often hop as small polarons."}}, "run_times": {"this_property": ["r²SCAN+rVV10 single point with band energies, 5 runs (80 atoms, 18 k-points): from 45 s (bands at 42 k-points) to 2.7 min (bands at 320 k-points) on 16 vCPUs, summing to 7.5 min.", "BoltzTraP2, band interpolation and Boltzmann transport (80 atoms, 6 bands, 448 irreducible k-points): 4 s on 4 vCPUs (AMD EPYC).", "Together these used 2.0 vCPU-hours."]}}